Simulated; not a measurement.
{"formula": "Y8Si11", "space_group": "Imm2", "property": "dilute substitutional solute", "of": {"solute": "As"}, "method": {"name": "r²SCAN supercell, relaxed in a fixed cell and corrected for its strain", "program": "dft", "known_error": "In pure non-magnetic metals, plain r²SCAN missed 22 measured heats of solution by 0.13 eV on average and up to 0.5, 32 changes of volume by 0.6 Å³ and up to 3.8, with transition metals' the worst, and 18 bindings with a vacancy by 0.07 eV and up to 0.2, and all three heats at saturation were 0.3 to 0.7 eV too high; no compound was checked."}, "notes": ["An element's sites are numbered in the order in which the structure lists them."], "values": {"replaces": "Si", "site": ["Si", "2a", 0, 0, 0.5912], "heat_of_solution_from_its_element_eV": -0.91, "chemical_potential_of_the_replaced_atom_for_that_heat_from_its_element_eV": -0.2, "heat_of_solution_at_saturation_eV": 1.12, "change_of_volume_Å3_per_solute_atom": 5.3}, "structure": {"cell": {"a": 4.233, "b": 7.671, "c": 24.01}, "sites": [["Y", "2a", 0, 0, 0], ["Y", "2a", 0, 0, 0.2731], ["Y", "2b", 0, 0.5, 0.0046], ["Y", "2b", 0, 0.5, 0.2754], ["Y", "4d", 0, 0.2503, 0.8717], ["Y", "4d", 0, 0.2565, 0.1437], ["Si", "2a", 0, 0, 0.3973], ["Si", "2a", 0, 0, 0.5912], ["Si", "2a", 0, 0, 0.6893], ["Si", "2b", 0, 0.5, 0.3993], ["Si", "2b", 0, 0.5, 0.6805], ["Si", "4d", 0, 0.247, 0.4595], ["Si", "4d", 0, 0.256, 0.747], ["Si", "4d", 0, 0.2968, 0.5587]], "relaxed_in": "r²SCAN", "starting_structure": "a calculated one from the Open Quantum Materials Database"}, "ground_state": {"method": "r²SCAN", "program": "dft", "energy_above_hull_meV_per_atom": 4, "magnetic_order": "none"}, "notes_on_the_results": {"notes": ["One atom of As took the place of one of Si or Y in a supercell of 76 atoms that repeats every 11.4 Å, and the atoms were relaxed in the fixed cell. Each of 14 unlike sites was calculated.", "Its heat of solution on Si2 is −0.91 eV, counted from black As (space group Cmce, not its usual form), so dissolving it gives off heat. That is for the growth of the host that favours the solute most, with a chemical potential, counted from the element at 0 K, of −0.20 eV for Si, in equilibrium with solid Y₃Si₅ from our own calculations and solid YSi from the Materials Project. The heat would be −0.78 eV on Si6, −0.77 eV on Si5, −0.59 eV on Si8, −0.57 eV on Si7, −0.53 eV on Si1, −0.44 eV on Si4, −0.02 eV on Si3, 0.71 eV on Y4, 0.76 eV on Y5, 0.91 eV on Y2, 1.54 eV on Y1, 1.66 eV on Y6 and 2.47 eV on Y3, in the growth that favours each. At saturation the heat on Si2 is 1.12 eV, with chemical potentials, counted from the elements at 0 K, of −2.03 eV for As and −0.20 eV for Si, in equilibrium with solid YSi from the Materials Project and solid YAs from the Materials Project. The higher the heat at saturation, the less dissolves.", "With the As on Si2, relaxing moves the nearest atoms: 3 Si by up to 1.07 Å outwards. The As ends 0.05 Å off the site, and as nearest neighbours has 3 Si at 2.41 to 3.48 Å and 6 Y at 2.99 to 3.12 Å. By the cell's stress and the host's bulk modulus, each atom of As would swell the crystal by 5.3 Å³, or 26% of a mean atom's volume. This state has no moments, and no run started with one on the solute.", "On Si6 the As would change the volume by +2.0 Å³, and has 3 Si at 2.55 to 3.39 Å and 6 Y at 3.00 to 3.09 Å. On Si5 it would change the volume by +1.2 Å³, and has 2 Si at 2.58 Å and 6 Y at 3.02 to 3.08 Å. On Si8 it would change the volume by +1.2 Å³, and has 2 Si at 2.54 to 2.60 Å and 4 Y at 2.94 Å. On Si7 it would change the volume by +0.7 Å³, and has 2 Si at 2.58 to 2.67 Å and 5 Y at 2.85 to 2.94 Å. On Y4 it would change the volume by +0.9 Å³, ends 1.09 Å off the site, and has 1 Si at 2.30 Å.", "No site between the atoms was calculated. Each cell was relaxed again after the As had been pushed 0.3 Å off its place, so that no symmetry could hold it. That gained no more than 0.02 eV. A lower form may still have been missed. Zero-point motion and the entropy of vibrations are left out."]}, "run_times": {"this_property": ["Choice of a supercell: 2 s on 16 vCPUs (Intel Xeon).", "r²SCAN single point, 17 runs: from 39 s (19 atoms, 384 k-points) to 3.7 min (76 atoms, 96 k-points) on 16 vCPUs (AMD EPYC), summing to 48 min.", "r²SCAN relaxation in a fixed cell, 42 runs (76 atoms, 12 k-points): from 31 s (4 steps) to 87 s (10 steps) on 16 vCPUs (AMD EPYC), summing to 38 min.", "Together these used 23 vCPU-hours.", "Its runs, timed or not, include those on the perfect crystal, but not any shared ones behind its elements' energies and its competing phases."]}}